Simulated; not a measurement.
{"formula": "Li3AuS2", "space_group": "Ibam", "property": "surface energy and band edges", "of": {"face": "(1 2 1)", "terminations": ["Au, with Li at 0.70 Å beneath it as cut", "Li, with Li at 0.15 Å, Li at 0.30 Å and S at 0.75 Å beneath it as cut"]}, "method": {"name": "r²SCAN on a slab", "program": "dft"}, "notes": ["The cut breaks 9.9 Li–S (2.47 to 2.54 Å) and 1.7 Au–S (2.32 Å) bonds per nm², besides 6.6 Li–Au (3.01 Å) contacts, for the two new faces together.", "The slab's two sides differ, so its energy and stress are their means, and any pair of numbers is in the order of the terminations.", "The slab is bare and stoichiometric. A learned potential (PET-OMat) chose its cut.", "The values leave out spin–orbit coupling.", "The remaining notes are on the crystal's structure and ground state.", "The gap in r²SCAN is typically 20 to 30% too narrow, by our tests.", "With spin–orbit coupling a gap in r²SCAN is usually too narrow, so it needn't be nearer the real one than the gap without."], "caution": "Some of these results are doubtful; see the notes after them.", "values": {"mean_surface_energy_J_per_m2": null, "ionisation_energy_eV": null, "electron_affinity_eV": null}, "structure": {"cell": {"a": 5.786, "b": 11.268, "c": 6.295}, "sites": [["Li", "4a", 0, 0, 0.25], ["Li", "8g", 0, 0.2723, 0.25], ["Au", "4d", 0.5, 0, 0], ["S", "8j", 0.2069, 0.1411, 0]], "relaxed_in": "r²SCAN", "starting_structure": "a measured one from the Crystallography Open Database", "slab": {"atoms": 72, "thickness_A": 20.4, "surface_cell": {"a": 7.07, "b": 8.55, "gamma": 87.1}}}, "ground_state": {"method": "r²SCAN", "program": "dft", "energy_above_hull_meV_per_atom": 0, "magnetic_order": "none"}, "notes_on_the_results": {"notes": ["As cut, the slab has an electric field inside, from a polar cut or from charge that passes between its sides, and it wasn't relaxed. Another termination of this face needn't have one. Such a field tilts a slab's levels, and makes its energy depend on its thickness. So its figures are unreliable, and none is given as a value.", "The remaining notes are on the crystal's structure and ground state.", "Learned potentials relaxed some other structures of this formula and put them higher, and DFT didn't calculate them, so one may still be lower."], "on_the_method": {"known_error": "None applies, since it gives no value."}}, "run_times": {"this_property": ["The learned potential PET-OMat, first guess at the structure, which DFT may not use (12 atoms): 9 s on 4 vCPUs (Intel Xeon).", "The learned potential PET-OMat, screening and relaxations of candidate slabs, 3 runs (at most 128 atoms): from 47 s (1 face) to 11 min (14 faces) on 16 vCPUs (AMD EPYC), summing to 13 min.", "r²SCAN single point, 12 runs: from 12 s (48 atoms, 4 k-points, cell with vacuum) to 2.4 min (72 atoms, 56 k-points, cell with vacuum) on 16 vCPUs, summing to 7.2 min.", "r²SCAN single point, 9 runs: from 7 s (12 atoms, 80 k-points) to 17 s (36 atoms, 16 k-points, cell with vacuum) on 4 vCPUs (AMD EPYC), summing to 98 s.", "r²SCAN relaxation in a fixed cell, 8 runs (cell with vacuum): from 9 s (24 atoms, 9 k-points, 4 steps) to 2.0 min (144 atoms, 4 k-points, 4 steps) on 16 vCPUs, summing to 5.1 min.", "r²SCAN single point with band energies, 4 runs (cell with vacuum): from 12 s (36 atoms, 16 k-points, bands at 22 k-points) to 3.2 min (144 atoms, 6 k-points, bands at 17 k-points) on 16 vCPUs (AMD EPYC), summing to 5.5 min.", "r²SCAN single point with band energies, 2 runs (12 atoms, bands at 1 k-point): 5 s (48 k-points) and 5 s (32 k-points) on 4 vCPUs (AMD EPYC).", "HSE06 single point (12 atoms, 48 k-points): 12 s on 16 vCPUs (AMD EPYC).", "HSE06 single point, 4 runs (cell with vacuum): from 55 s (24 atoms, 6 k-points) to 95 s (96 atoms, 2 k-points) on 16 vCPUs, summing to 4.9 min.", "Together these used 9.6 vCPU-hours.", "These runs were for 5 cuts of its faces together."]}}